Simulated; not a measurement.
{"film": "amorphous In–Ga–Zn oxide (In:Ga:Zn = 1:3:2)", "defect": "one N in place of an O", "method": "Plane-wave PAW DFT in our DFT code, at the one k-point (¼, ¼, ¼) and at the film's own fixed lattice. r²SCAN found the structures, with the middle of a smooth cutoff at 330 eV in the searches and then at 540 eV. HSE06, DD-PBE0 and HISS are single points at those structures, at 510 eV. DD-PBE0 has 1/ε∞ = 0.294 of exact exchange, by the film's calculated ε∞, and HISS is a double range-separated hybrid. An even number of electrons was relaxed without spin, and then tested for a lower magnetic state in r²SCAN, but not in the hybrids. \"HSE06, relaxed\" is no single point, but has each structure converged again in HSE06. At each charge DFT relaxed starting structures about the site. Where a first round of those gave a form of the wanted sort, with an even number of electrons, a learned potential proposed more. The lowest form of that sort was taken, which needn't be the lowest in the cell. Where hops were searched, it then settled, step by step, into any lower minimum that it reaches with its charge kept, either over less than 0.2 eV or, if that minimum is no hop away, by a way no higher than its lowest hop. The film wasn't annealed about it. At −1 it's the ion N³⁻ at the chosen O's site, or within 2.5 Å of it. At 0 that N has one hole, and at +1 it's bonded to a neighbouring O, wherever the two then lie. A lone N with two holes, or one that is bonded to several O, wasn't searched. A single hole counts as trapped if two atoms have at least 0.45 of its spin in r²SCAN, by Hirshfeld's moments. r²SCAN tends to spread a hole, and to distort the film too little about it. It may find none where a hybrid would, and the hybrids' single points may bind one too weakly. That, or a missed form, would make the correlation energy U too low. A formation energy has the Fermi level at the same method's conduction edge, counts N from ½N₂ and O from ½O₂ at rest, and has Kumagai and Oba's correction for a charge's images. A level (q/q′) is the Fermi level at which those charges' lowest forms tie. Unless they say otherwise, levels are counted from the same method's conduction edge in the perfect cell, with its atoms at rest, so a positive one is in the band. The valence edge is that cell's highest filled level, and a level under it means that the holes would rather be in the band. Two charges' forms may lie at different places, and what is calculated from both then includes the energy of that move. A site that has no such form, as one that traps nothing, has no value. Two sites that lead to one form count once. Each quantity is over the sites that have it in all the methods shown, if there are at least four, and a method that lacks over a fifth of its sites isn't shown. Any groups are by the metals about the defect's anion, or for a level or a filling about the O that was taken out.", "film's_making": "The film is modelled by 8 cubic, periodic and stoichiometric cells of 168 atoms, with no surface and no hydrogen of their own. A learned potential cooled each from a melt, at 10 K/ps from 1,900 to 700 K, at no pressure. r²SCAN relaxed the cells to zero pressure, though a cube keeps a shear stress of about 1 GPa, and aged them: it put a vacancy (neutral, and +2) or a proton at each O, or a hydride beside each metal atom, relaxed, undid that and relaxed again, and kept any form that was over 0.04 eV lower with no O–O or metal–metal bond. A wider search can still find lower ones. A sputtered or ALD film isn't made so, and its structure may differ.", "known_errors": {"levels": "At 30 sites of ten such defects in three compositions, r²SCAN's search was repeated with up to twice the starts and other random shakes. Of their 55 forms, 51 kept their energy within 0.05 eV. The other four differed by 0.3 to 0.5 eV (20 to 35% of r²SCAN's mean gap), two each way, so a search can miss a lower form. In cells four times as large, relaxed again in r²SCAN at the lower cutoff and with no new search, 55 formation energies moved by 0.13 eV, and 39 levels by 0.12 (root mean squares; both about 9% of that gap). Those of charged added O, of two holes and of two trapped electrons moved by up to 0.5. At the same structures, 16 r²SCAN levels differed in VASP by 0.04 eV, and 47 formation energies by 0.08 (root mean squares; 3 and 6% of that gap). From each method's conduction edge, 27 two-electron levels of added O, and of N, F or Cl in an O's place, lay on average 0.60 eV higher in r²SCAN than in the RPA with G₀W₀'s edge, and 0.42 higher in HSE06 (20 and 14% of G₀W₀'s gap). DD-PBE0's and HISS's differed from the RPA's by 2 and 4% of it (root mean squares)."}, "lab_check": {"levels": "No energy or level of this defect in an amorphous film was compared with a measurement, so those and their trends with composition are unchecked. In crystals, the enthalpies of making Zn₃N₂, GaN and InN from their metals' oxides and N₂, with O₂ given off, were compared with measured ones, at 298 K and with r²SCAN's harmonic modes. HSE06's were 8% too low (0.39 eV for each N; a root mean square), which misses our bar of 0.2 eV, DD-PBE0's 8%, r²SCAN's 6% and HISS's 3%. HSE06's changes between metals were off by 22% of the measured changes, within our bar of 50%. In crystalline ZnO, the (0/−1) level's depth under the conduction edge was compared with a measured optical threshold. HSE06's was 45% too shallow (0.95 eV), which misses our bar of 0.3 eV, r²SCAN's 72%, DD-PBE0's 30% and HISS's 27%, though a threshold can overstate a level's depth. There HSE06 puts most of the neutral form's hole on N, as is observed. The level's change between oxides is unchecked. HSE06's gap of amorphous InGaZnO₄ is 21% under measured ones, and DD-PBE0's and HISS's are 8 to 9% over."}, "density_g/cm³": 5.48, "sites": "16 in 8 cells, each an O that was chosen at random, apart from its cell's others", "mean_gap_eV": {"r²SCAN": 1.67, "HSE06": 2.83, "DD-PBE0": 3.97, "HISS": 3.77, "HSE06, relaxed": 2.89}, "sites_with_a_form_from_r²SCAN's_search,_by_charge": {"+1": 16, "0": 16, "−1": 16}, "sites_with_both_even_charges,_by_the_stablest_at_the_conduction_edge": {"r²SCAN": {"−1": 16}, "HSE06": {"−1": 16}, "DD-PBE0": {"−1": 16}, "HISS": {"−1": 16}, "HSE06, relaxed": {"−1": 15}}, "the level (+1/−1) from the conduction edge, in eV": {"sites": 15, "mean": {"r²SCAN": -0.98, "HSE06": -1.2, "DD-PBE0": -1.69, "HISS": -1.63, "HSE06, relaxed": -1.23}, "standard_deviation": {"r²SCAN": 0.18, "HSE06": 0.19, "DD-PBE0": 0.19, "HISS": 0.21, "HSE06, relaxed": 0.19}, "least": {"r²SCAN": -1.31, "HSE06": -1.56, "DD-PBE0": -2.05, "HISS": -2.0, "HSE06, relaxed": -1.6}, "most": {"r²SCAN": -0.7, "HSE06": -0.92, "DD-PBE0": -1.4, "HISS": -1.31, "HSE06, relaxed": -0.95}}, "the level (+1/0) from the conduction edge, in eV": {"sites": 15, "mean": {"r²SCAN": -1.07, "HSE06": -1.15, "DD-PBE0": -1.68, "HISS": -1.74, "HSE06, relaxed": -1.17}, "standard_deviation": {"r²SCAN": 0.4, "HSE06": 0.45, "DD-PBE0": 0.47, "HISS": 0.54, "HSE06, relaxed": 0.45}, "least": {"r²SCAN": -1.71, "HSE06": -1.94, "DD-PBE0": -2.52, "HISS": -2.71, "HSE06, relaxed": -1.95}, "most": {"r²SCAN": -0.51, "HSE06": -0.59, "DD-PBE0": -1.13, "HISS": -1.08, "HSE06, relaxed": -0.61}}, "the level (0/−1) from the conduction edge, in eV": {"sites": 14, "mean": {"r²SCAN": -0.8, "HSE06": -1.16, "DD-PBE0": -1.61, "HISS": -1.44, "HSE06, relaxed": -1.19}, "standard_deviation": {"r²SCAN": 0.25, "HSE06": 0.29, "DD-PBE0": 0.32, "HISS": 0.38, "HSE06, relaxed": 0.29}, "least": {"r²SCAN": -1.33, "HSE06": -1.73, "DD-PBE0": -2.21, "HISS": -2.09, "HSE06, relaxed": -1.75}, "most": {"r²SCAN": -0.4, "HSE06": -0.62, "DD-PBE0": -1.03, "HISS": -0.73, "HSE06, relaxed": -0.65}}, "the level (+1/−1) over the valence edge, in eV": {"sites": 15, "mean": {"r²SCAN": 0.69, "HSE06": 1.62, "DD-PBE0": 2.27, "HISS": 2.13, "HSE06, relaxed": 1.66}, "standard_deviation": {"r²SCAN": 0.15, "HSE06": 0.16, "DD-PBE0": 0.16, "HISS": 0.19, "HSE06, relaxed": 0.16}, "least": {"r²SCAN": 0.41, "HSE06": 1.34, "DD-PBE0": 1.99, "HISS": 1.86, "HSE06, relaxed": 1.38}, "most": {"r²SCAN": 0.93, "HSE06": 1.89, "DD-PBE0": 2.56, "HISS": 2.46, "HSE06, relaxed": 1.91}}, "the level (+1/0) over the valence edge, in eV": {"sites": 15, "mean": {"r²SCAN": 0.59, "HSE06": 1.67, "DD-PBE0": 2.28, "HISS": 2.02, "HSE06, relaxed": 1.71}, "standard_deviation": {"r²SCAN": 0.4, "HSE06": 0.44, "DD-PBE0": 0.45, "HISS": 0.53, "HSE06, relaxed": 0.44}, "least": {"r²SCAN": -0.05, "HSE06": 0.9, "DD-PBE0": 1.46, "HISS": 1.04, "HSE06, relaxed": 0.93}, "most": {"r²SCAN": 1.26, "HSE06": 2.35, "DD-PBE0": 2.95, "HISS": 2.75, "HSE06, relaxed": 2.38}}, "the level (0/−1) over the valence edge, in eV": {"sites": 14, "mean": {"r²SCAN": 0.86, "HSE06": 1.65, "DD-PBE0": 2.34, "HISS": 2.31, "HSE06, relaxed": 1.69}, "standard_deviation": {"r²SCAN": 0.26, "HSE06": 0.32, "DD-PBE0": 0.34, "HISS": 0.39, "HSE06, relaxed": 0.31}, "least": {"r²SCAN": 0.3, "HSE06": 1.08, "DD-PBE0": 1.75, "HISS": 1.68, "HSE06, relaxed": 1.11}, "most": {"r²SCAN": 1.24, "HSE06": 2.21, "DD-PBE0": 2.95, "HISS": 3.02, "HSE06, relaxed": 2.23}}, "the correlation energy U, which is the second electron's level less the first's, in eV": {"sites": 14, "mean": {"r²SCAN": 0.31, "HSE06": 0.03, "DD-PBE0": 0.1, "HISS": 0.34, "HSE06, relaxed": 0.02}, "standard_deviation": {"r²SCAN": 0.57, "HSE06": 0.67, "DD-PBE0": 0.72, "HISS": 0.84, "HSE06, relaxed": 0.66}, "least": {"r²SCAN": -0.58, "HSE06": -0.94, "DD-PBE0": -0.91, "HISS": -0.81, "HSE06, relaxed": -0.93}, "most": {"r²SCAN": 1.29, "HSE06": 1.31, "DD-PBE0": 1.49, "HISS": 1.98, "HSE06, relaxed": 1.3}}, "the formation energy at charge +1, in eV": {"sites": 16, "mean": {"r²SCAN": 5.7, "HSE06": 5.9, "DD-PBE0": 6.45, "HISS": 6.6, "HSE06, relaxed": 5.92}, "standard_deviation": {"r²SCAN": 0.32, "HSE06": 0.36, "DD-PBE0": 0.37, "HISS": 0.42, "HSE06, relaxed": 0.35}, "least": {"r²SCAN": 5.12, "HSE06": 5.25, "DD-PBE0": 5.76, "HISS": 5.75, "HSE06, relaxed": 5.3}, "most": {"r²SCAN": 6.27, "HSE06": 6.56, "DD-PBE0": 7.14, "HISS": 7.4, "HSE06, relaxed": 6.57}}, "the formation energy at charge 0, in eV": {"sites": 15, "mean": {"r²SCAN": 4.62, "HSE06": 4.73, "DD-PBE0": 4.75, "HISS": 4.85, "HSE06, relaxed": 4.73}, "standard_deviation": {"r²SCAN": 0.2, "HSE06": 0.23, "DD-PBE0": 0.25, "HISS": 0.3, "HSE06, relaxed": 0.22}, "least": {"r²SCAN": 4.34, "HSE06": 4.44, "DD-PBE0": 4.45, "HISS": 4.51, "HSE06, relaxed": 4.44}, "most": {"r²SCAN": 5.0, "HSE06": 5.11, "DD-PBE0": 5.15, "HISS": 5.42, "HSE06, relaxed": 5.1}, "HSE06's_mean_by_the_metals": {"Ga2Zn": "4.63 at 4 sites", "Ga3": "4.69 at 3 sites", "In2Ga": "4.66 at 3 sites"}}, "the formation energy at charge −1, in eV": {"sites": 15, "mean": {"r²SCAN": 3.78, "HSE06": 3.54, "DD-PBE0": 3.11, "HISS": 3.37, "HSE06, relaxed": 3.5}, "standard_deviation": {"r²SCAN": 0.26, "HSE06": 0.28, "DD-PBE0": 0.29, "HISS": 0.33, "HSE06, relaxed": 0.28}, "least": {"r²SCAN": 3.32, "HSE06": 3.04, "DD-PBE0": 2.58, "HISS": 2.75, "HSE06, relaxed": 3.01}, "most": {"r²SCAN": 4.18, "HSE06": 4.0, "DD-PBE0": 3.59, "HISS": 3.96, "HSE06, relaxed": 3.97}}, "the energy of filling the same site's vacancy from ½N₂, from charge 0 to −1, with electrons at the conduction edge, in eV": {"sites": 13, "mean": {"r²SCAN": 0.03, "HSE06": -0.05, "DD-PBE0": -0.57, "HISS": -0.63, "HSE06, relaxed": -0.09}, "standard_deviation": {"r²SCAN": 0.55, "HSE06": 0.58, "DD-PBE0": 0.59, "HISS": 0.64, "HSE06, relaxed": 0.58}, "least": {"r²SCAN": -0.89, "HSE06": -1.02, "DD-PBE0": -1.59, "HISS": -1.75, "HSE06, relaxed": -1.05}, "most": {"r²SCAN": 1.09, "HSE06": 1.05, "DD-PBE0": 0.54, "HISS": 0.53, "HSE06, relaxed": 1.02}}, "the energy of filling the same site's vacancy from ½N₂, from charge +2 to −1, with electrons at the conduction edge, in eV": {"sites": 13, "mean": {"r²SCAN": -0.28, "HSE06": -0.9, "DD-PBE0": -2.36, "HISS": -2.22, "HSE06, relaxed": -1.01}, "standard_deviation": {"r²SCAN": 0.61, "HSE06": 0.6, "DD-PBE0": 0.6, "HISS": 0.64, "HSE06, relaxed": 0.61}, "least": {"r²SCAN": -1.39, "HSE06": -1.99, "DD-PBE0": -3.46, "HISS": -3.45, "HSE06, relaxed": -2.12}, "most": {"r²SCAN": 1.0, "HSE06": 0.41, "DD-PBE0": -1.08, "HISS": -0.99, "HSE06, relaxed": 0.29}}}